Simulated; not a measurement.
{"formula": "CuInTiS4", "space_group": "Imma", "property": "surface energy and work function", "of": {"face": "(1 1 0)", "terminations": ["Cu, with InTiS4 at 1.27 Å beneath it as cut", "InTiS4, with Cu at 1.27 Å beneath it as cut"]}, "method": {"name": "r²SCAN on a slab", "program": "dft", "known_error": "In our r²SCAN tests, work functions were 0.2 eV too low on average and up to 0.7 (37 faces of 16 crystals), and five elements' mean surface energies within 21% of measurement; compounds' are untested."}, "notes": ["The surface stress is rough: in our test on one face of a metal, it went from 0.8 to 1.9 N/m with the mesh and the thickness.", "The cut breaks 3.7 Cu–S (2.29 to 2.31 Å), 3.7 In–S (2.56 Å) and 3.7 Ti–S (2.46 Å) bonds per nm², for the two new faces together.", "The slab's two sides differ, so its energy and stress are their means, and any pair of numbers is in the order of the terminations.", "The slab is bare and stoichiometric. A learned potential (PET-OMat) chose its cut and starting positions, from which r²SCAN relaxed it, with its middle held. A reconstruction may have been missed, and no other thickness was tried.", "The remaining notes are on the crystal's structure and ground state.", "r²SCAN puts Cu's and Ag's filled d levels too high, so such a compound's gap is typically 0.6 to 1.1 eV too narrow, and can close."], "caution": "Some of these results are doubtful; see the notes after them.", "values": {"mean_surface_energy_J_per_m2": 0.45, "work_function_eV": [5.17, 5.82], "mean_tensile_surface_stress_averaged_over_directions_N_per_m": 0.7, "outer_atoms_move_out_from_slab_middle_A": [{"Cu": -1.69}, {"S": {"least": -0.11, "greatest": 0.3}, "In": -0.16, "Ti": -0.34}]}, "structure": {"cell": {"a": 7.103, "b": 7.314, "c": 10.467}, "sites": [["Cu", "4e", 0, 0.25, 0.6247], ["In", "4a", 0, 0, 0], ["Ti", "4c", 0.25, 0.25, 0.25], ["S", "8h", 0, 0.0166, 0.2562], ["S", "8i", 0.2483, 0.25, 0.4859]], "relaxed_in": "r²SCAN", "starting_structure": "a calculated one from the Alexandria database", "slab": {"atoms": 42, "thickness_A": 15.3, "surface_cell": {"a": 7.31, "b": 7.31, "gamma": 91.5}}}, "ground_state": {"method": "r²SCAN", "program": "dft", "energy_above_hull_meV_per_atom": 25, "magnetic_order": "none"}, "notes_on_the_results": {"notes": ["Relaxing forms new Cu–S bonds of 2.49 Å in place of severed ones.", "It moves Cu atoms by up to 1.7 Å, so the values are of a face that has rearranged, and may no longer end as it was cut.", "The slab has a gap of 0.18 eV, at whose middle the Fermi level is taken.", "Another cut of this face gives 0.43 J/m², as the mean of its two sides."]}, "run_times": {"this_property": ["The learned potential PET-OMat, first guess at the structure, which DFT may not use (14 atoms): 10 s on 4 vCPUs (AMD EPYC).", "The learned potential PET-OMat, screening and relaxations of candidate slabs, 3 runs (at most 112 atoms): from 2.0 min (1 face) to 4.8 min (12 faces) on 16 vCPUs, summing to 9.1 min.", "r²SCAN relaxation in a fixed cell, 6 runs (cell with vacuum): from 38 s (28 atoms, 30 k-points, 5 steps) to 6.5 min (84 atoms, 15 k-points, 9 steps) on 16 vCPUs (Intel Xeon), summing to 13 min.", "r²SCAN single point, 12 runs: from 32 s (14 atoms, 704 k-points) to 5.1 min (84 atoms, 32 k-points, cell with vacuum) on 16 vCPUs (Intel Xeon), summing to 25 min.", "r²SCAN single point with band energies, 2 runs (cell with vacuum): 3.4 min (42 atoms, 64 k-points, bands at 20 k-points) and 9.9 min (84 atoms, 32 k-points, bands at 17 k-points) on 16 vCPUs (Intel Xeon).", "Together these used 16 vCPU-hours.", "These runs were for 6 cuts of its faces together."]}}